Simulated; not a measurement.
{"formula": "MnZr2Se4", "space_group": "C2/m", "property": "surface energy and work function", "of": {"face": "(2 0 1)", "termination": "Mn0.5Se0.5 (out of MnSe2), with half a plane of Zr at 0.89 Å, half a plane of Se at 1.61 Å, half a plane of Se at 1.89 Å, half a plane of Zr at 2.61 Å, Mn0.5Se1.5 (out of MnSe2) at 3.54 Å and Zr at 4.45 Å beneath it as cut"}, "method": {"name": "r²SCAN on a slab", "program": "dft", "known_error": "In our r²SCAN tests on four faces of Fe and Ni, work functions were 0.25 to 1.0 eV too low, and Fe's mean surface energy matched measurement; other magnets' are untested."}, "notes": ["The slab was started in the crystal's magnetic order, and no other was tried at the face.", "The surface stress is rough: in our test on one face of a metal, it went from 0.8 to 1.9 N/m with the mesh and the thickness.", "The moments are sizes, for each element's outermost atoms, however deep those lie. Each is within a sphere whose radius is about 0.4 of its atom's shortest bond, so a change in that bond at the face changes the value by that alone.", "The cut isn't flat, but goes round some atoms.", "The cut breaks 6.8 Mn–Se (2.64 to 2.69 Å), 4.6 Zr–Se (2.77 Å) and 2.3 Mn–Zr (3.20 Å) bonds per nm², for the two new faces together.", "The slab is bare and stoichiometric. A learned potential (PET-OMat) chose its cut and starting positions, from which r²SCAN relaxed it. A reconstruction may have been missed, and no other thickness was tried.", "The remaining notes are on the crystal's structure and ground state.", "Without a U, r²SCAN can turn an insulating sulfide or selenide with moments into a metal, as r²SCAN did GaV₄S₈ in our tests, though most such metals had no gap in HSE06 either.", "r²SCAN can give a metal moments that are too large, or that the real one lacks, and can choose the wrong order."], "values": {"surface_energy_J_per_m2": 0.55, "work_function_eV": 3.91, "tensile_surface_stress_averaged_over_directions_N_per_m": 0.4, "outer_atoms_move_out_from_slab_middle_A": {"Se": 0.09, "Mn": -0.1}, "moment_within_spheres_of_topmost_atoms_μB": {"Mn": 4.15}, "their_moment_within_spheres_in_the_crystal_μB": {"Mn": 4.16}}, "structure": {"cell": {"a": 14.277, "b": 3.759, "c": 6.527, "beta": 117}, "sites": [["Mn", "2a", 0, 0, 0], ["Zr", "4i", 0.2517, 0, 0.2373], ["Se", "4i", 0.1175, 0, 0.7833], ["Se", "4i", 0.3765, 0, 0.7083]], "relaxed_in": "r²SCAN", "starting_structure": "a calculated one from the Alexandria database", "slab": {"atoms": 42, "thickness_A": 10.7, "surface_cell": {"a": 3.76, "b": 23.31, "gamma": 90.0}}}, "ground_state": {"method": "r²SCAN", "program": "dft", "energy_above_hull_meV_per_atom": 11, "magnetic_order": "antiferromagnetic"}, "notes_on_the_results": {"notes": ["Another cut of this face gives 0.51 J/m²."]}, "run_times": {"this_property": ["The learned potential PET-OMat, first guess at the structure, which DFT may not use (14 atoms): 9 s on 4 vCPUs (Intel Xeon).", "The learned potential PET-OMat, screening and relaxations of candidate slabs, 3 runs (at most 96 atoms): from 96 s (1 face) to 3.5 min (16 faces) on 16 vCPUs (AMD EPYC), summing to 7.4 min.", "r²SCAN relaxation in a fixed cell (14 atoms, 50 k-points, spin-polarised, cell with vacuum, 6 steps): 2.6 min on 4 vCPUs (AMD EPYC 9R45).", "r²SCAN relaxation in a fixed cell, 2 runs (spin-polarised, cell with vacuum): 91 s (56 atoms, 15 k-points, 5 steps) and 11 min (42 atoms, 20 k-points, 7 steps) on 16 vCPUs.", "r²SCAN relaxation in a fixed cell (42 atoms, 20 k-points, spin-polarised, cell with vacuum, 6 steps): 7 s on one H100 GPU.", "r²SCAN single point (14 atoms, 120 k-points, spin-polarised, cell with vacuum): 4.6 min on 4 vCPUs (Intel Xeon 6975P-C).", "r²SCAN single point, 4 runs (spin-polarised): from 84 s (14 atoms, 720 k-points) to 5.3 min (42 atoms, 45 k-points, cell with vacuum) on 16 vCPUs, summing to 14 min.", "r²SCAN single point, 2 runs (spin-polarised): 6 s (42 atoms, 45 k-points, cell with vacuum) and 9 s (28 atoms, 440 k-points) on one H100 GPU.", "Together these used 9.4 vCPU-hours and 23 s of an H100.", "These runs were for 4 cuts of its faces together."]}}